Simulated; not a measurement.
{"formula": "Ca3HoSb3", "space_group": "Cc", "property": "Mössbauer parameters", "of": {"nucleus": "121Sb"}, "method": {"name": "r²SCAN+rVV10", "program": "our DFT code", "known_error": "In our tests its isomer shifts missed 16 measured ones by 0.5 mm/s on average, and its quadrupole couplings missed 83 measured ones of various elements, three of them Sb's, by 10% in the median."}, "notes": ["The parameters are for atoms at rest. Velocities are for the γ ray of 37.13 keV. The coupling is eQVzz, for the ground level's tabulated quadrupole moment Q of −543 mb (Stone, IAEA, INDC(NDS)-0833, 2021). A site's number counts its element's sites in the structure's order.", "The isomer shift is against InSb, from the density at the nucleus by a straight line that is fitted to the measured shifts of 16 sites. In our tests that line put InSb itself at +0.47 mm/s, and not at zero. How well it ranks similar crystals hasn't been tested. Any hyperfine field from the 4f moments of Ho is left out.", "Spin–orbit coupling is left out, which can move the gradients at and beside Sb. In our tests it moved some heavy elements' by next to nothing, and Bi's in Bi₂Se₃ by over half.", "The remaining notes are on the crystal's structure and ground state.", "Ho is calculated as trivalent, with its 4f electrons held in the core, so their moment and levels are left out. Its PAW file is pslibrary's, regenerated with an added f projector that was set by agreement with VASP.", "Without spin–orbit coupling, a narrow gap in r²SCAN+rVV10 of a compound of Sb, Te, Hg or Tl can be too wide as well as too narrow.", "With spin–orbit coupling a gap in r²SCAN+rVV10 is usually too narrow, so it needn't be nearer the real one than the gap without.", "The ground state's values with spin–orbit coupling are our DFT code's without it, plus the changes that VASP finds in r²SCAN, since our DFT code can't add it with our PAW files that hold 4f electrons in the core."], "caution": "The crystal's structure or ground state is in some doubt; see the notes after the results.", "structure": {"cell": {"a": 9.353, "b": 13.131, "c": 8.121, "beta": 125.07}, "sites": [["Ca", "4a", 0, 0.0005, 0], ["Ca", "4a", 0.1, 0.2481, 0.2121], ["Ca", "4a", 0.3141, 0.1791, 0.847], ["Ho", "4a", 0.0682, 0.4264, 0.8522], ["Sb", "4a", 0.2408, 0.3811, 0.603], ["Sb", "4a", 0.3188, 0.06, 0.483], ["Sb", "4a", 0.4268, 0.31, 0.2226]], "relaxed_in": "r²SCAN+rVV10", "starting_structure": "a guess, made by putting other elements into another crystal's structure, and relaxing or resizing it with learned potentials"}, "values": {"sites": {"Sb1": {"isomer_shift_mm_per_s": 1.5, "quadrupole_coupling_mm_per_s": -2.98, "Vzz_1e21_V_per_m2": 6.81, "asymmetry": 0.37, "Vzz_axis": "at 87° to its shortest bond (to Ho)"}, "Sb2": {"isomer_shift_mm_per_s": 1.53, "quadrupole_coupling_mm_per_s": -2.45, "Vzz_1e21_V_per_m2": 5.59, "asymmetry": 0.08, "Vzz_axis": "at 82° to its shortest bond (to Ho)"}, "Sb3": {"isomer_shift_mm_per_s": 1.47, "quadrupole_coupling_mm_per_s": -3.37, "Vzz_1e21_V_per_m2": 7.68, "asymmetry": 0.05, "Vzz_axis": "at 83° to its shortest bond (to Ca)"}}, "mean_isomer_shift_mm_per_s": 1.5}, "ground_state": {"method": "r²SCAN+rVV10", "program": "our DFT code", "energy_above_hull_meV_per_atom": 0, "magnetic_order_without_4f_moments": "none"}, "notes_on_the_results": {"notes": ["By Löwdin's projections, Sb1's valence shell holds 1.55 s and 4.16 p electrons, of which the p orbital along the axis of Vzz holds 1.36 electrons, and the two across it 1.40 each on average; Sb2's valence shell holds 1.55 s and 4.15 p electrons, of which the p orbital along the axis of Vzz holds 1.38 electrons, and the two across it 1.39 each on average; Sb3's valence shell holds 1.56 s and 4.17 p electrons, of which the p orbital along the axis of Vzz holds 1.35 electrons, and the two across it 1.41 each on average. These counts move charge from anions to cations, so they compare only between sites with like neighbours, and to about 0.03 electron. In our tests an imbalance of under 0.2 electron followed the gradient poorly. In a few test crystals an s electron was worth about −19 mm/s of shift, and a p electron +1.", "The remaining notes are on the crystal's structure and ground state.", "The ground state's band edges weren't searched for again with spin–orbit coupling, so its gap with that may be too wide."]}, "run_times": {"this_property": ["Our DFT code, r²SCAN+rVV10 single point with electric field gradients (14 atoms, 96 k-points): 26 s on 16 vCPUs (Intel Xeon).", "Our DFT code, r²SCAN+rVV10 single point (14 atoms, 96 k-points): 36 s on 16 vCPUs (Intel Xeon).", "Together these used 17 vCPU-minutes."]}}